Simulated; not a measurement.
{"formula": "Sr4AgF10", "space_group": "R-3m", "property": "effective masses", "method": {"name": "r²SCAN without spin–orbit coupling or phonons, as the bare bands' conductivity masses, averaged over each edge's carriers at 300 K", "program": "The DFT code and BoltzTraP2 26.3.1", "known_error": "We have no test on magnets or on bands as narrow as its electrons' and holes', whose masses depend strongly on the functional, and whose real carriers often hop as small polarons."}, "notes": ["A carrier's mass is the harmonic mean over directions.", "The distance to the next band is the least at one k-point, among the states within 0.1 eV of the edge.", "A density-of-states mass is that of one band with both spins which would hold as many carriers.", "Spin–orbit coupling splits a degenerate valence top, and can make the holes' density-of-states mass lighter.", "The moments are held in their order, which a real crystal may have lost at 300 K. Another order, even of nearly the same energy, can halve or double a heavy mass.", "Values are capped at 50 mₑ. A heavier mass is only rough, and the interpolation's noise can make it far too light.", "The remaining notes are on the crystal's structure and ground state.", "r²SCAN can choose the wrong magnetic order, or give one to a crystal that really has none."], "caution": "Some of these results are doubtful; see the notes after them.", "values": {"electron_mass_mₑ": 3.3, "electron_masses_by_direction_mₑ": {"in the ab plane": 2.2, "along c": "over 50"}, "electron_density_of_states_mass_mₑ": 2.0, "effective_density_of_conduction_states_at_300_K_per_cm3": 6.9e+19, "conduction_bottom_at": "Γ", "distance_to_the_next_conduction_band_of_its_spin_eV": 4.65, "distance_to_the_conduction_bottom_of_the_other_spin_eV": 4.55, "hole_mass_mₑ": 5.1, "hole_masses_by_direction_mₑ": {"in the ab plane": 3.4, "along c": "over 50"}, "hole_density_of_states_mass_mₑ": 4.7, "effective_density_of_valence_states_at_300_K_per_cm3": 2.6e+20, "valence_top_at": "Γ", "distance_to_the_next_valence_band_of_its_spin_eV": 0.0, "distance_to_the_valence_top_of_the_other_spin_eV": 0.38}, "structure": {"cell": {"a": 4.109, "c": 47.955}, "sites": [["Ag", "3a", 0, 0, 0], ["Sr", "6c", 0, 0, 0.2014], ["Sr", "6c", 0, 0, 0.3954], ["F", "6c", 0, 0, 0.0443], ["F", "6c", 0, 0, 0.1492], ["F", "6c", 0, 0, 0.2538], ["F", "6c", 0, 0, 0.3462], ["F", "6c", 0, 0, 0.4481]], "relaxed_in": "r²SCAN", "starting_structure": "a calculated one from the Alexandria database"}, "ground_state": {"method": "r²SCAN", "program": "dft", "energy_above_hull_meV_per_atom": 47, "magnetic_order": "ferromagnetic", "kind_of_order_is_decided_in_this_method": false}, "notes_on_the_results": {"notes": ["Electrons, whose edge lies at Γ: 2.20 mₑ in the ab plane and over 100000 along c, with a harmonic mean of 3.30. Their density-of-states mass, that of one band with both spins which would hold as many carriers as all their valleys do, is 1.97 mₑ. At the edge's own wavevector, the next band of its spin lies 4.65 eV higher. Among the states within 0.1 eV of the edge, that vertical distance is no smaller. The other spin's edge lies about 4.55 eV higher.", "Holes, whose edge lies at Γ: 3.39 mₑ in the ab plane and over 15000 along c, with a harmonic mean of 5.09. Their density-of-states mass, that of one band with both spins which would hold as many carriers as all their valleys do, is 4.71 mₑ. Two bands of one spin meet at the edge. The other spin's edge lies about 0.38 eV lower.", "The gap of these bands, 0.15 eV, is well under HSE06's, 1.93, so their edges may be other states than the real ones, or have other shapes.", "The remaining notes are on the crystal's structure and ground state.", "The magnetic order is undecided, since the lowest states are too close to rank with confidence.", "Without a U, the gap in r²SCAN of a compound with moments on an open d shell can be several times too narrow."]}, "run_times": {"this_property": ["r²SCAN single point with band energies, 6 runs (15 atoms, 512 k-points, spin-polarised): from 18 s (bands at 30 k-points) to 42 s (bands at 320 k-points) on 16 vCPUs (AMD EPYC), summing to 3.2 min.", "BoltzTraP2, band interpolation and Boltzmann transport (15 atoms, 5 bands, 384 irreducible k-points): 4 s on 4 vCPUs (Intel Xeon).", "Together these used 52 vCPU-minutes."]}}